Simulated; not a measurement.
{"formula": "Bi2In4S9", "space_group": "P-3c1", "property": "band gap under pressure", "method": {"name": "r²SCAN, from cells of slightly less and more volume with the shape and atoms relaxed, at 0 K", "program": "dft", "known_error": "In our tests of r²SCAN on nine mostly stiff crystals without moments, the gap's dE/d ln V was on average 1.0 eV from the measured one and its dE/dP 7 meV per GPa, though a soft crystal's error per GPa can be many times that."}, "notes": ["The slopes leave out spin–orbit coupling, which can change them.", "The remaining notes are on the crystal's structure and ground state.", "Without spin–orbit coupling, the gap in r²SCAN of a compound of Pb, Bi or Po can be far wider than the real one, as it is in PbTe and Bi₂Te₃.", "With spin–orbit coupling a gap in r²SCAN is usually too narrow, so it needn't be nearer the real one than the gap without."], "caution": "The crystal's structure or ground state is in some doubt; see the notes after the results.", "values": {"gap_slope_with_pressure_meV_per_GPa": 16.9, "gap_slope_with_log_volume_eV": -1.28, "least_direct_gap_slope_with_log_volume_eV": -1.62, "hydrostatic_bulk_modulus_GPa": 75.9}, "structure": {"cell": {"a": 6.765, "c": 18.208}, "sites": [["Bi", "4c", 0, 0, 0.146], ["In", "4d", "1/3", "2/3", 0.0199], ["In", "4d", "1/3", "2/3", 0.3154], ["S", "6f", 0.32, 0, 0.25], ["S", "12g", 0.0343, 0.3829, 0.919]], "relaxed_in": "r²SCAN", "starting_structure": "a calculated one from the Alexandria database"}, "ground_state": {"method": "r²SCAN", "program": "dft", "energy_above_hull_meV_per_atom": 54, "band_gap_eV": 1.58, "band_gap_with_spin_orbit_eV": 1.36, "magnetic_order": "none"}, "notes_on_the_results": {"notes": ["With 2% less and more volume (steps of 0.02 in ln V), and the shape and atoms relaxed, the pressure changes by +1.59 and −1.45 GPa, which is a bulk modulus of 75.9 GPa. Each 1% of volume changes a by 0.29% and c by 0.41%.", "The r²SCAN gap changes by +24 meV when squeezed and by −27 meV when stretched, so dE/d ln V is −1.28 eV and dE/dP is 16.9 meV per GPa.", "The least direct gap changes by +32 meV when squeezed and by −33 meV when stretched, so its dE/d ln V is −1.62 eV and its dE/dP is 21.4 meV per GPa.", "The remaining notes are on the crystal's structure and ground state.", "Another structure of this formula, a measured one (COD 2107395) in space group P2_1/m, lies 48 meV per atom below the crystal.", "The ground state's band edges weren't searched for again with spin–orbit coupling, so its gap with that may be too wide."]}, "run_times": {"this_property": ["r²SCAN relaxation in a fixed cell, 5 runs (30 atoms, 72 k-points): from 14 s (3 steps) to 31 s (4 steps) on 16 vCPUs (AMD EPYC), summing to 1.8 min.", "r²SCAN single point with band energies, 3 runs (30 atoms, 36 k-points, bands at 17 k-points): 12 to 19 s each on 16 vCPUs (AMD EPYC), summing to 44 s.", "Together these used 40 vCPU-minutes."]}}